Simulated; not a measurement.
{"formula": "SrMg5Sb4", "space_group": "P-3m1", "property": "Seebeck coefficient against doping and temperature", "of": {"carriers": "electrons"}, "method": {"name": "Boltzmann equation at a constant relaxation time, on r²SCAN's bands with spin–orbit coupling and without rVV10", "program": "The DFT code and BoltzTraP2 26.3.1", "known_error": "In our tests on 18 doped crystals with gaps under 1 eV in r²SCAN, it missed 76 measured coefficients by 24 μV/K in the median, and nine in ten by under 100."}, "notes": ["BoltzTraP2 interpolated the bands from 180 k-points that symmetry leaves distinct, and misses further points near the edges by about 5 meV.", "Each mass is that of one parabolic band with as many electrons and the same conductivity or Seebeck coefficient. Those are of the electrons alone, and count the undoped crystal's own among them.", "The values without an axis are for grains of all orientations side by side.", "While one sign of carrier conducts, the coefficient depends on how the relaxation time changes with energy, and not on its length. The second set of values has scattering in proportion to the density of states, which in doped crystals missed measurements by more, nearly always falling short, and sometimes had the wrong sign.", "The highest power factor is sought among the dopings of 10¹⁷ to 10²¹ per cm³ that give the coefficient the carriers' own sign, and leave the Fermi level within 0.5 eV of the gap.", "Doping only moves the Fermi level in the static crystal's bands, which is crude at 10²¹ per cm³. Phonon drag and polarons are left out, and whether the crystal can be so doped or so heated isn't calculated.", "The remaining notes are on the crystal's structure and ground state.", "Without spin–orbit coupling, a narrow gap in r²SCAN+rVV10 of a compound of Sb, Te, Hg or Tl can be too wide as well as too narrow.", "With spin–orbit coupling a gap in r²SCAN+rVV10 is usually too narrow, so it needn't be nearer the real one than the gap without."], "caution": "Some of these results are doubtful; see the notes after them.", "values": {"net_doping_per_cm3": [1e+18, 1e+19, 1e+20, 1e+21], "seebeck_coefficient_microvolt_per_K": {"300 K": [-516, -319, -133, -20], "600 K": [-582, -391, -197, -43], "900 K": [-311, -418, -235, -67]}, "seebeck_coefficient_with_scattering_by_density_of_states_microvolt_per_K": {"300 K": [-484, -288, -110, -10], "600 K": [-541, -368, -178, -22], "900 K": [-75, -380, -216, -35]}, "seebeck_coefficient_by_axis_microvolt_per_K": {"a": {"300 K": [-517, -320, -135, -20], "600 K": [-589, -394, -200, -42], "900 K": [-430, -427, -237, -65]}, "c": {"300 K": [-508, -309, -113, -21], "600 K": [-517, -363, -165, -59], "900 K": [194, -327, -204, -90]}}, "conductivity_over_relaxation_time_1e18_per_ohm_m_s": {"300 K": [0.085, 0.85, 8.3, 67], "600 K": [0.082, 0.81, 7.9, 66], "900 K": [0.19, 0.79, 7.6, 65]}, "conductivity_over_relaxation_time_by_axis_1e18_per_ohm_m_s": {"a": {"300 K": [0.11, 1.1, 11, 95], "600 K": [0.11, 1.1, 11, 94], "900 K": [0.23, 1.1, 11, 92]}, "c": {"300 K": [0.027, 0.27, 2.5, 8.8], "600 K": [0.023, 0.22, 2.0, 9.9], "900 K": [0.11, 0.2, 1.7, 11]}}, "undoped_seebeck_coefficient_microvolt_per_K": {"600 K": -146, "900 K": -159}, "undoped_seebeck_coefficient_with_scattering_by_density_of_states_microvolt_per_K": {"600 K": 275, "900 K": 83}, "undoped_seebeck_coefficient_by_axis_microvolt_per_K": {"a": {"600 K": -448, "900 K": -332}, "c": {"600 K": 461, "900 K": 311}}, "undoped_conductivity_over_relaxation_time_1e18_per_ohm_m_s": {"600 K": 0.011, "900 K": 0.16}, "undoped_conductivity_over_relaxation_time_by_axis_1e18_per_ohm_m_s": {"a": {"600 K": 0.011, "900 K": 0.18}, "c": {"600 K": 0.011, "900 K": 0.13}}, "undoped_carriers_of_each_sign_per_cm3": {"600 K": 7.5e+16, "900 K": 1.3e+18}, "fermi_level_above_the_conduction_band_bottom_eV": {"300 K": [-0.1, -0.03, 0.05, 0.35], "600 K": [-0.24, -0.12, 0.02, 0.35], "900 K": [-0.35, -0.22, -0.02, 0.34]}, "conductivity_mass_in_electron_masses": {"300 K": [0.33, 0.33, 0.34, 0.42], "600 K": [0.35, 0.35, 0.36, 0.43], "900 K": [0.36, 0.37, 0.37, 0.43]}, "seebeck_mass_in_electron_masses": {"300 K": [1.2, 1.2, 1.1, 0.66], "600 K": [1.0, 1.0, 1.0, 0.73], "900 K": [0.96, 0.95, 0.93, 0.76]}, "highest_power_factor_over_relaxation_time_1e10_W_per_m_K2_s": {"300 K": 15, "600 K": 32, "900 K": 47}, "doping_at_that_power_factor_per_cm3": {"300 K": 8e+19, "600 K": 1e+20, "900 K": 2e+20}, "seebeck_coefficient_at_that_power_factor_microvolt_per_K": {"300 K": -153, "600 K": -166, "900 K": -168}, "gap_of_these_bands_eV": 0.67}, "structure": {"cell": {"a": 4.63, "c": 15.051}, "sites": [["Sr", "1a", 0, 0, 0], ["Mg", "1b", 0, 0, 0.5], ["Mg", "2d", "1/3", "2/3", 0.1972], ["Mg", "2d", "1/3", "2/3", 0.6722], ["Sb", "2d", "1/3", "2/3", 0.3914], ["Sb", "2d", "1/3", "2/3", 0.8648]], "relaxed_in": "r²SCAN+rVV10", "starting_structure": "a calculated one, made by putting other elements into a structure from the Materials Project or the Crystallography Open Database and relaxing it with the learned potential PET-OMat"}, "ground_state": {"method": "r²SCAN+rVV10", "program": "dft", "energy_above_hull_meV_per_atom": 8, "magnetic_order": "none"}, "notes_on_the_results": {"notes": ["The undoped crystal's own electrons and holes change the coefficient by 10 μV/K or more up to 10¹⁹ per cm³ at 900 K, and the second set's often at heavier doping and lower temperature too. Those values hang on the gap, and on giving electrons and holes the same relaxation time. r²SCAN usually makes a gap too narrow. HSE06 gives these bands a gap of 0.71 eV.", "The bands have a gap of 0.67 eV, against a gap of 0.81 eV without spin–orbit coupling.", "Within 0.3 eV of their bottom, the conduction bands have minima at M (3 valleys). Valleys with a barrier of under 15 meV between them count as one.", "The undoped values hang on the gap, and the coefficient above all on the assumption that electrons and holes have the same relaxation time. At 600 and 900 K the two sets disagree even in its sign, so the bands alone don't settle it. At 600 K they hold only for a perfect crystal, since a real one's defects can outnumber so few carriers. At 300 K the gap is too wide for the sums to give them."]}, "run_times": {"this_property": ["r²SCAN single point, 2 runs (10 atoms): 9 s (50 k-points) and 12 s (192 k-points) on 4 vCPUs (AMD EPYC).", "r²SCAN single point with band energies, 2 runs (10 atoms, 98 k-points): 13 s (bands at 26 k-points) and 21 s (bands at 69 k-points) on 4 vCPUs (AMD EPYC).", "r²SCAN+SOC single point with band energies, 3 runs (10 atoms, 98 k-points): from 12 s (bands at 25 k-points) to 29 s (bands at 106 k-points) on 16 vCPUs (AMD EPYC), summing to 62 s.", "BoltzTraP2, band interpolation and Boltzmann transport (10 atoms, 11 bands, 180 irreducible k-points): 4 s on 4 vCPUs (AMD EPYC).", "BoltzTraP2, band interpolation and search for valleys (10 atoms, 11 bands, 180 irreducible k-points): 3 s on 4 vCPUs (AMD EPYC).", "Together these used 21 vCPU-minutes."]}}